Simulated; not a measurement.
{"formula": "Fe3PdPt2", "space_group": "Imma", "property": "relaxed structure and formation energy", "method": {"name": "r²SCAN", "program": "our DFT code", "known_error": "On magnetic metals in our tests, it missed measured formation enthalpies by 0.08 eV per atom and volumes by 2% on average. Its competing phases and elements may have used any of our builds. Put on one zero, their energies agreed within 0.13 meV per atom in nine of ten, but about one magnetic run in fifty ended in another state."}, "notes": ["A learned potential took the relaxation's first steps, and DFT finished it. No distortion of lower symmetry was looked for, except any that an order of spins or orbitals brings, so the crystal may be unstable against one.", "The values with spin–orbit coupling rest on a further run, with no atom moved and the spins started along c. All the others leave it out. In our tests on six compounds, our DFT code and VASP differed by 0.01 eV per atom on average in the coupling's effect on the formation energy.", "The hull is built from a list of measured and predicted phases of these elements, in the same method. Most of those were relaxed by a learned potential and then loosely by DFT, which in a few left the potential's cell as it was.", "In our tests the cohesive energies of 22 transition metals missed by 0.4 eV per atom on average, and a compound carries its elements' errors in proportion.", "The states at the Fermi level are averaged over about 0.1 eV.", "A label such as Fe1 counts that element's sites, in the structure's order.", "The formation energy is relative to ferromagnetic bcc Fe, fcc Pd (ferromagnetic in r²SCAN, unlike the real metal; the moments lower that metal by about 10 meV per Pd atom) and fcc Pt.", "Our list of phases has no other structure of this formula, so none was compared.", "r²SCAN puts the magnetic metals Cr, Fe and Co too low in energy beside many of their compounds, so one that has been made can seem unstable, most of all where that element is among its competing phases. In our tests, the formation energies of CoSb, Co₂P, Zr₂Co, HfCo₂, FeGe, FeSi and Cr₃Si lay about 0.1 to 0.2 eV per atom above measured ones, but those of Pt's alloys with Cr or Fe (CrPt₃, FePt, FePt₃ and Fe₃Pt) lay about as far below.", "r²SCAN can give a metal moments that are too large, or that the real one lacks, and can choose the wrong order."], "values": {"formation_energy_eV_per_atom": -0.271, "energy_above_hull_meV_per_atom": 5, "cohesive_energy_eV_per_atom": 5.18, "band_gap_eV": 0.0, "states_at_fermi_level_per_eV_per_atom": 0.63, "unenhanced_sommerfeld_coefficient_mJ_per_K2_per_mol_of_atoms": 1.47, "density_g_per_cm3": 13.29, "volume_Å3_per_atom": 13.83, "magnetic_order": "ferromagnetic", "kind_of_order_is_decided_in_this_method": true, "net_moment_μB_per_formula_unit": 10.65, "formation_energy_with_spin_orbit_eV_per_atom": -0.26, "band_gap_with_spin_orbit_eV": 0.0, "states_at_fermi_level_with_spin_orbit_per_eV_per_atom": 0.63, "dimensions_of_bonding": 3, "is_polar": false, "nearest_neighbours_Å": {"Fe–Pt": 2.66, "Fe–Pd": 2.67}, "neighbours": {"Fe1": "6 Pt (2 at 2.67 and 4 at 2.68 Å), 2 Pd at 2.69 Å and 4 Fe at 2.73 Å [cuboctahedron]", "Fe2": "5 Pt at 2.66 to 2.69 Å, 3 Pd (1 at 2.67 and 2 at 2.69 Å) and 4 Fe at 2.73 Å [cuboctahedron]", "Pd": "8 Fe (2 at 2.67 and 6 at 2.69 Å), 2 Pd at 2.70 Å and 2 Pt at 2.72 Å [cuboctahedron]", "Pt1": "8 Fe (6 at 2.67 and 2 at 2.68 Å) and 4 Pt at 2.74 Å [cuboctahedron]", "Pt2": "8 Fe (2 at 2.66, 4 at 2.68 and 2 at 2.69 Å), 2 Pd at 2.72 Å and 2 Pt at 2.74 Å [cuboctahedron]"}, "lowest_mixture_of_other_formulas": [{"formula": "Fe2PdPt", "space_group": "Cmmm", "share_of_atoms": 0.667, "formation_energy_eV_per_atom": -0.242, "structure_is_from": "Alexandria"}, {"formula": "FePt", "space_group": "P4/mmm", "share_of_atoms": 0.333, "formation_energy_eV_per_atom": -0.341, "structure_is_from": "the Materials Project"}], "energy_above_that_mixture_meV_per_atom": 5}, "structure": {"cell": {"a": 3.863, "b": 7.436, "c": 11.56}, "sites": [["Fe", "4a", 0, 0, 0], ["Fe", "8h", 0, 0.0012, 0.3337], ["Pd", "4e", 0, 0.25, 0.8317], ["Pt", "4e", 0, 0.25, 0.1659], ["Pt", "4e", 0, 0.25, 0.5026]], "relaxed_in": "r²SCAN", "before_relaxation": {"source": "a calculated one from the Alexandria database", "space_group": "Imma", "cell": {"a": 3.862, "b": 7.526, "c": 11.537}, "sites": [["Fe", "4a", 0, 0, 0], ["Fe", "8h", 0, 0.0011, 0.3339], ["Pd", "4e", 0, 0.25, 0.8321], ["Pt", "4e", 0, 0.25, 0.1662], ["Pt", "4e", 0, 0.25, 0.5018]]}}, "run_times": {"relaxation_and_ground_state": ["The learned potential PET-OMat, first guess at the structure, which DFT may not use (12 atoms): 12 s on 4 vCPUs (AMD EPYC).", "Our DFT code, r²SCAN single point, 5 runs (12 atoms): from 14 s (189 k-points, light settings) to 26 s (189 k-points, spin-polarised, light settings) on 4 vCPUs (AMD EPYC), summing to 1.8 min.", "Our DFT code, r²SCAN single point, 18 runs (spin-polarised): from 10 s (12 atoms, 189 k-points, light settings) to 89 s (24 atoms, 144 k-points, light settings) on 16 vCPUs, summing to 10 min.", "Our DFT code, r²SCAN relaxation, 5 runs (spin-polarised): from 19 s (12 atoms, 288 k-points, 5 steps) to 63 s (24 atoms, 120 k-points, 6 steps) on 16 vCPUs (AMD EPYC), summing to 3.2 min.", "Our DFT code, r²SCAN single point with band energies (12 atoms, 540 k-points, bands at 192 k-points, spin-polarised): 43 s on 16 vCPUs (AMD EPYC).", "Our DFT code, r²SCAN single point with density of states (12 atoms, 135 k-points, 1,080-point k-mesh for the density of states, spin-polarised): 28 s on 16 vCPUs (AMD EPYC).", "Our DFT code, r²SCAN+SOC single point with density of states (12 atoms, 135 k-points, 1,080-point k-mesh for the density of states): 59 s on 16 vCPUs (AMD EPYC).", "Together these used 4.2 vCPU-hours."]}}